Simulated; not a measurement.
{"formula": "Fe5SiB2", "space_group": "I4/mcm", "property": "surface energy and work function", "of": {"face": "(0 0 1)", "terminations": ["Si, with 2 Fe at 1.15 Å beneath it as cut", "2 Fe, with FeB2 at 1.42 Å beneath it as cut"]}, "method": {"name": "r²SCAN on a slab", "program": "dft", "known_error": "In our r²SCAN tests on four faces of Fe and Ni, work functions were 0.25 to 1.0 eV too low, and Fe's mean surface energy matched measurement; other magnets' are untested."}, "notes": ["The slab was started in the crystal's magnetic order, and no other was tried at the face.", "The surface stress is rough: in our test on one face of a metal, it went from 0.8 to 1.9 N/m with the mesh and the thickness.", "The moments are sizes, for each element's outermost atoms, however deep those lie. Each is within a sphere whose radius is about 0.4 of its atom's shortest bond, so a change in that bond at the face changes the value by that alone.", "The cut breaks 32.5 Fe–Si (2.36 to 2.57 Å) and 13.0 Fe–Fe (2.63 Å) bonds per nm², for the two new faces together.", "The slab's two sides differ, so its energy and stress are their means, and any pair of numbers is in the order of the terminations.", "The slab is bare and stoichiometric. A learned potential (PET-OMat) chose its cut and starting positions, from which r²SCAN relaxed it, with its middle held. A reconstruction may have been missed, and no other thickness was tried.", "The remaining notes are on the crystal's structure and ground state.", "r²SCAN can give a metal moments that are too large, or that the real one lacks, and can choose the wrong order."], "values": {"mean_surface_energy_J_per_m2": 2.4, "work_function_eV": [4.87, 4.18], "mean_tensile_surface_stress_averaged_over_directions_N_per_m": 2.2, "outer_atoms_move_out_from_slab_middle_A": [{"Si": 0.01}, {"Fe": -0.06}], "moment_within_spheres_of_topmost_atoms_μB": [{"Fe": 2.15}, {"Fe": 2.59}], "their_moment_within_spheres_in_the_crystal_μB": [{"Fe": 2.29}, {"Fe": 2.29}]}, "structure": {"cell": {"a": 5.549, "c": 10.262}, "sites": [["Fe", "4c", 0, 0, 0], ["Fe", "16l", 0.1683, 0.6683, 0.1381], ["Si", "4a", 0, 0, 0.25], ["B", "8h", 0.3825, 0.8825, 0]], "relaxed_in": "r²SCAN", "starting_structure": "a calculated one from the Materials Project", "slab": {"atoms": 32, "thickness_A": 10.3, "surface_cell": {"a": 5.55, "b": 5.55, "gamma": 90.0}}}, "ground_state": {"method": "r²SCAN", "program": "dft", "energy_above_hull_meV_per_atom": 0, "magnetic_order": "ferromagnetic"}, "notes_on_the_results": {"notes": ["Another cut of this face gives 2.3 J/m²."]}, "run_times": {"this_property": ["The learned potential PET-OMat, first guess at the structure, which DFT may not use (16 atoms): 8 s on 4 vCPUs (Intel Xeon).", "The learned potential PET-OMat, screening and relaxations of candidate slabs, 3 runs (at most 96 atoms): from 64 s (1 face) to 2.6 min (13 faces) on 16 vCPUs, summing to 5.5 min.", "r²SCAN relaxation in a fixed cell, 7 runs (spin-polarised, cell with vacuum): from 2.8 min (32 atoms, 49 k-points, 4 steps) to 5.0 h (96 atoms, 28 k-points, 6 steps) on 16 vCPUs, summing to 11 h.", "r²SCAN single point, 10 runs (spin-polarised): from 2.6 min (32 atoms, 100 k-points, cell with vacuum) to 24 min (48 atoms, 90 k-points, cell with vacuum) on 16 vCPUs, summing to 1.8 h.", "r²SCAN single point, 3 runs (spin-polarised): from 7.2 min (32 atoms, 765 k-points) to 67 min (96 atoms, 45 k-points, cell with vacuum) on 32 vCPUs (AMD EPYC), summing to 98 min.", "Together these used 251 vCPU-hours.", "These runs were for 7 cuts of its faces together."]}}